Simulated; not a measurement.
{"formula": "K2AgAs3Se6", "space_group": "P2_1/c", "property": "point defect", "of": {"defect": "Ag on As's site", "site": ["As", "4e", 0.2816, 0.0919, 0.6575]}, "method": {"name": "r²SCAN+rVV10 supercell at one k-point, searched from several starting structures in PBEsol, corrected for its size, and set against HSE06's band edges", "program": "VASP 6.6.1, with our DFT code for the band edges and the permittivity, and pydefect 0.10.1 for the correction"}, "notes": ["Charges from +2 to −4 were calculated, in a supercell of 96 atoms whose images lie 14.7 Å apart. There, at one mean-value k-point, away from Γ, VASP relaxed 24 defect structures with PBEsol, and then, with r²SCAN+rVV10, the best at each charge that the defect held. A relaxation stops, often at its first step in the second functional, once it is predicted to gain under 4 meV more in the first or 8 meV in the second, and that gain is counted. One that runs out of steps may have up to 50 meV left. The size correction (after Kumagai and Oba) uses a static permittivity of 8.9 to 11.8 by axis. Of three sites it is on the one that is lowest at a charge of −2, by 0.09 and 0.46 eV in PBEsol. Its other charges were started only there, and on another site its levels may differ.", "Where Ag has a partly filled d or f shell, its levels are less sure, since r²SCAN misplaces such a shell.", "The remaining notes are on the crystal's structure and ground state.", "r²SCAN+rVV10 puts Cu's and Ag's filled d levels too high, so such a compound's gap is typically 0.6 to 1.1 eV too narrow, and can close."], "caution": "Some of these results are doubtful; see the notes after them.", "values": {"host_band_gap_eV": 2.14, "stable_charges": [1, 0, -1, -2], "transition_levels": [{"charges": "+1/0", "above_valence_band_eV": 0.11, "below_conduction_band_eV": 2.03}, {"charges": "0/-1", "above_valence_band_eV": 0.82, "below_conduction_band_eV": 1.32}, {"charges": "-1/-2", "above_valence_band_eV": 1.08, "below_conduction_band_eV": 1.06}], "formation_energy_with_fermi_level_at_valence_band_top_eV": {"+2": 1.56, "+1": 0.96, "0": 1.07, "-1": 1.88, "-2": 2.96}, "formation_energy_with_fermi_level_in_mid_gap_eV": 0.81, "growth_for_these_energies": {"favours_the_defect": "most", "chemical_potentials_from_elements_at_0_K_eV": {"Ag": -0.16, "As": -0.35}, "in_equilibrium_with": ["solid AgSe₂ (structure by analogy)", "solid Ag₂Se from the Materials Project", "solid K₅Ag₂As₃Se₉ from the Materials Project"]}, "opposite_growth": {"chemical_potentials_from_elements_at_0_K_eV": {"Ag": -0.24, "As": 0.0}, "in_equilibrium_with": ["elemental As", "solid KAsSe₂ from the Materials Project", "solid As₂Se₃ from the Materials Project"], "adds_to_formation_energy_eV": 0.44}, "unpaired_electrons": {"+1": 1, "0": 0, "-1": 1, "-2": 0}, "capture_of_a_carrier": {"charge_before": -2, "captures": "hole", "zero_phonon_line_eV": 1.08, "relaxation_energy_eV": 0.2, "mean_phonon_energy_meV": 16, "huang_rhys_factor": 12.4, "classical_barrier_to_nonradiative_capture_eV": 0.98, "emission_peak_if_radiative_eV": 0.88, "emission_width_at_300_K_eV": 0.24}}, "structure": {"cell": {"a": 12.598, "b": 7.504, "c": 17.93, "beta": 127.96}, "sites": [["K", "4e", 0.0846, 0.1175, 0.2399], ["K", "4e", 0.2813, 0.6331, 0.6133], ["Ag", "4e", 0.0266, 0.0097, 0.4269], ["As", "4e", 0.2816, 0.0919, 0.6575], ["As", "4e", 0.3341, 0.558, 0.3699], ["As", "4e", 0.3863, 0.169, 0.5066], ["Se", "4e", 0.0889, 0.2234, 0.056], ["Se", "4e", 0.1527, 0.6924, 0.229], ["Se", "4e", 0.2158, 0.0943, 0.9196], ["Se", "4e", 0.2522, 0.5844, 0.959], ["Se", "4e", 0.3839, 0.2098, 0.8142], ["Se", "4e", 0.4582, 0.2426, 0.6644]], "relaxed_in": "r²SCAN+rVV10", "starting_structure": "a measured one from the Crystallography Open Database"}, "ground_state": {"method": "r²SCAN+rVV10", "program": "our DFT code", "energy_above_hull_meV_per_atom": 0, "magnetic_order": "none"}, "notes_on_the_results": {"notes": ["Aligned by the mean electrostatic potential, HSE06's valence-band top lies 0.30 eV below r²SCAN+rVV10's, and its conduction-band bottom 0.27 eV above r²SCAN+rVV10's, whose gap is 1.57 eV with the supercell's settings. Unless it is said below, a deep level stays put while those edges move, so its depth changes by that edge's shift.", "At a charge of −2, it has 3 Se at 2.56 to 2.64 Å and 2 Ag at 2.96 to 3.02 Å, where As had 3 Se at 2.39 to 2.43 Å, and lies 0.6 Å off the site. At a charge of −1, with one unpaired electron and 64% of the atoms' spin on three Se and one Ag, it has 3 Se at 2.49 to 2.57 Å and 1 Ag at 2.89 Å, where As had 3 Se at 2.39 to 2.43 Å, and lies 0.7 Å off the site. At a charge of 0, it has 3 Se at 2.54 to 2.73 Å and 2 Ag at 2.80 to 2.88 Å, where As had 3 Se at 2.39 to 2.43 Å (of which 1 Se is now 3.40 Å away), and lies 1.1 Å off the site, and 2 Se atoms have moved 0.8 to 1.0 Å off their sites, and two Se have formed a bond of 2.39 Å. At a charge of +1, with one unpaired electron and 68% of the atoms' spin on three Se and one Ag, it has 5 Se at 2.66 to 2.93 Å and 1 Ag at 3.06 Å, where As had 3 Se at 2.39 to 2.43 Å, and lies 0.7 Å off the site, and one Se atom has moved 1.2 Å off its site, and two Se have formed a bond of 2.41 Å.", "At a charge of −2 the defect can capture a hole from the valence-band top, which frees 1.08 eV. The atoms then move, by 4.7 amu^½ Å in mass-weighted distance, and give 0.20 eV to phonons, so the emission peaks at 0.88 eV. Of that relaxation, 0.07 eV is the correction for the cell's size, mostly for the ions' polarisation beyond it. The motion and its forces are only those within the cell. By the forces that set off that motion, the phonons' mean energy is 16 meV, and so the Huang–Rhys factor is 12. That makes the band 0.13 eV wide at half its height in the cold, and 0.24 eV at 300 K. The two states' parabolas cross 0.98 eV up, which is the classical barrier to capture without light. Any error in HSE06's gap passes into these energies. Stiff modes rule the phonons' mean energy, so the Huang–Rhys factor is a lower bound. This isn't the light of a transition within Ag's own d or f shells, which wasn't calculated. In our tests in GaN, this method's emission peaks were 0.15 to 0.9 eV too low.", "These further numbers aren't settled. At a charge of −1 the search for a trapped hole found one that is bound by 1.11 eV, but only 23% of it lies on its leading atom. The distortion that traps the hole costs 0.25 eV, so that its light would peak at 0.78 eV.", "With the Fermi level less than 0.65 eV below the conduction-band bottom its energy is below zero, so it would form until it had pushed the Fermi level back.", "At a charge of +2, where it isn't stable, the last carriers may be the band's own, which only so small a cell holds near the defect. The level (+1/0) lies inside r²SCAN's own valence band, and would leave the gap if it moved with that edge to HSE06's. The level (+1/0) lies so near the valence-band top that the charge +1 may not be stable. Each charge's spin was chosen at a k-point that splits degenerate levels, and in PBEsol unless another came close there, so a higher one may be the true one. Only the nearest neighbours are listed, so longer bonds may be left out."], "on_the_method": {"known_error": "This sort of defect wasn't checked systematically, but donors' levels deeper than 0.1 eV were 0.4 eV from measured ones on average, and anion vacancies' 0.6 eV; formation energies were 0.5 eV off for Schottky and Frenkel pairs, nearly all in halides, and a like calculation of neutral oxygen vacancies was 0.8 eV off."}}, "run_times": {"this_property": ["Our DFT code, r²SCAN single point, 2 runs (48 atoms): 25 s (12 k-points) and 40 s (32 k-points) on 16 vCPUs (Intel Xeon).", "Our DFT code, r²SCAN single point with band energies, 4 runs (48 atoms): from 31 s (18 k-points, bands at 4 k-points) to 2.2 min (12 k-points, bands at 55 k-points) on 16 vCPUs, summing to 5.6 min.", "Our DFT code, HSE06 single point with band energies (48 atoms, 4 k-points, bands at 3 k-points): 1.8 h on 32 vCPUs (Intel Xeon).", "Our DFT code, r²SCAN DFPT Γ-point phonons, permittivity and Born charges with their ground state (48 atoms, 12 k-points, further k-points of its own for the field's response): 22 min on 16 vCPUs (Intel Xeon).", "pydefect, finite-size charge corrections, 37 runs: 2 to 6 s each on 4 vCPUs (AMD EPYC), summing to 1.8 min.", "Its runs, timed or not, include those on the perfect crystal, and any on an element, but not those behind its hull of competing phases."]}}